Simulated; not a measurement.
{"formula": "YGaF6", "space_group": "Fm-3m", "property": "electronic permittivity and Born charges", "method": {"name": "HSE06 perturbation theory, with the ions held, on the structure from r²SCAN", "program": "dft", "known_error": "In our tests of HSE06 on 19 crystals without moments, the electronic permittivity was typically 2% from the measured one, and at worst 35% too low."}, "notes": ["The indices and the reflectance, at normal incidence, hold well below the gap and above the vibrations, and the polarisability is by Clausius and Mossotti's relation.", "Tensors have x along a and y in the plane of a and b, and a Born tensor is that of the atom at its site's listed position, with a row for each direction of the field.", "The remaining notes are on the crystal's structure and ground state.", "The gap of a halide in r²SCAN is typically 25 to 35% too narrow, by our tests."], "caution": "Some of these results are doubtful; see the notes after them.", "values": {"electronic_permittivity": 1.91, "refractive_index": 1.38, "principal_refractive_indices": [1.382, 1.382, 1.382], "birefringence": 0.0, "reflectance_below_the_gap": 0.026, "electronic_polarisability_Å3_per_formula_unit": 7.42, "electronic_permittivity_tensor": [[1.91, 0, 0], [0, 1.91, 0], [0, 0, 1.91]], "born_charges_e": [{"site": "Y", "mean": 3.67}, {"site": "Ga", "mean": 3.29}, {"site": "F", "mean": -1.16, "tensor": [[-2.1, 0, 0], [0, -0.69, 0], [0, 0, -0.69]]}]}, "structure": {"cell": {"a": 8.111}, "sites": [["Y", "4a", 0, 0, 0], ["Ga", "4b", 0.5, 0.5, 0.5], ["F", "24e", 0.2675, 0, 0]], "relaxed_in": "r²SCAN", "starting_structure": "a calculated one from the Alexandria database"}, "ground_state": {"method": "r²SCAN", "program": "dft", "energy_above_hull_meV_per_atom": 43, "magnetic_order": "none"}, "notes_on_the_results": {"notes": ["The structure's stability wasn't tested in HSE06. In r²SCAN a vibration at Γ is imaginary, at 31i cm⁻¹."]}, "run_times": {"this_property": ["HSE06 single point (8 atoms, 16 k-points): 6 s on 16 vCPUs (Intel Xeon).", "HSE06 DFPT permittivity and Born charges with their ground state (8 atoms, 16 k-points, further k-points of its own for the field's response): 11 s on 16 vCPUs (Intel Xeon).", "Together these used 4.5 vCPU-minutes."]}}